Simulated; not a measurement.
{"formula": "Zr5Sn4", "space_group": "P6_3/mcm", "property": "Raman spectrum", "method": {"name": "harmonic modes at Γ, from force constants by perturbation theory in r²SCAN", "program": "The DFT code, with our own scripts for the modes and their symmetries", "known_error": "In our tests on 8 metals, half of 23 measured Raman lines were met within 2.1%, but three were 13 to 15% off."}, "notes": ["The lines' areas aren't calculated.", "The k-points can move a metal's low modes far: in our tests a denser mesh raised one by half in one metal, and made a large imaginary one real in another.", "The values leave out spin–orbit coupling."], "caution": "Some of these results are doubtful; see the notes after them.", "values": {"lines_allowed_by_symmetry": 10, "strongest_line_cm-1": null, "strongest_line_percent_of_area": null, "strongest_line_efficiency_1e-9_per_cm_per_sr": null, "total_efficiency_1e-9_per_cm_per_sr": null, "lines": [{"frequency_cm-1": 84, "symmetry": "E1g", "kinetic_energy_and_motion": "Sn 68%, Zr 32%"}, {"frequency_cm-1": 95, "symmetry": "E2g", "kinetic_energy_and_motion": "Zr 55%, Sn 45%"}, {"frequency_cm-1": 123, "symmetry": "E2g", "kinetic_energy_and_motion": "Sn 58%, Zr 42%"}, {"frequency_cm-1": 129, "symmetry": "A1g", "kinetic_energy_and_motion": "Sn 78%, Zr 22%"}, {"frequency_cm-1": 155, "symmetry": "E2g", "kinetic_energy_and_motion": "Zr 67%, Sn 33%"}, {"frequency_cm-1": 156, "symmetry": "E1g", "kinetic_energy_and_motion": "Zr 99%"}, {"frequency_cm-1": 165, "symmetry": "E2g", "kinetic_energy_and_motion": "Zr 63%, Sn 37%"}, {"frequency_cm-1": 179, "symmetry": "E1g", "kinetic_energy_and_motion": "Zr 69%, Sn 31%"}, {"frequency_cm-1": 201, "symmetry": "E2g", "kinetic_energy_and_motion": "Zr 72%, Sn 28%"}, {"frequency_cm-1": 216, "symmetry": "A1g", "kinetic_energy_and_motion": "Zr 78%, Sn 22%"}], "optical_modes_by_where_symmetry_allows_them": {"Raman": "2A1g + 3E1g + 5E2g", "infrared": "3A2u + 5E1u", "neither Raman nor infrared": "3A2g + B1g + 4B1u + 2B2g + 2B2u + 4E2u"}}, "structure": {"cell": {"a": 8.825, "c": 5.957}, "sites": [["Zr", "4d", "1/3", "2/3", 0], ["Zr", "6g", 0.2796, 0, 0.25], ["Sn", "2b", 0, 0, 0], ["Sn", "6g", 0.6126, 0, 0.25]], "relaxed_in": "r²SCAN", "starting_structure": "a calculated one from the Materials Project"}, "ground_state": {"method": "r²SCAN", "program": "dft", "energy_above_hull_meV_per_atom": 0, "magnetic_order": "none"}, "notes_on_the_results": {"notes": ["In r²SCAN the crystal has no gap, so any laser would be in resonance.", "A separate calculation of its harmonic spectrum, by frozen waves, found no imaginary mode at its own wavevectors.", "The remaining notes are on the crystal's structure and ground state.", "Learned potentials relaxed some other structures of this formula and put them higher, and DFT didn't calculate them, so one may still be lower."]}, "run_times": {"this_property": ["r²SCAN DFPT Γ-point phonons with their ground state (18 atoms, 324 k-points): 66 min on 16 vCPUs (Intel Xeon)."]}}